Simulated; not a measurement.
{"formula": "CoSn2O5", "space_group": "Cmcm", "property": "electric field gradients and quadrupole couplings", "method": {"name": "r²SCAN+U (U = 2.3 eV on Co)", "program": "dft", "known_error": "In our tests on 74 crystals, none a known magnet or with a U, 83 quadrupole couplings lay typically 10% from the measured ones, but small ones can be far off, and in four salts with nearly degenerate d orbitals Fe's Mössbauer splittings were mostly 1.6 to 3 times too large."}, "notes": ["The gradients are for atoms at rest. Vzz is the tensor's principal value of largest size. A coupling is the size of eQVzz/h, for the isotope's tabulated quadrupole moment Q (Stone, IAEA, INDC(NDS)-0833, 2021). A site's number counts its element's sites in the structure's order.", "Spin–orbit coupling is left out, which can move the gradients at and beside Sn. In our tests it moved some heavy elements' by next to nothing, and Bi's in Bi₂Se₃ by over half.", "The gradients are those of the magnetic state, whose order, uneven filling of the orbitals or slight distortion can give a site a gradient or an asymmetry that the structure's symmetry forbids. Where it makes a site's atoms differ, the largest is given. An NQR line leaves out the hyperfine field of that order, which would split it.", "The remaining notes are on the crystal's structure and ground state.", "In our tests on oxides, the gap in r²SCAN with a U missed measured ones by 0.5 eV on average, and was about as often too wide as too narrow.", "r²SCAN+U can choose the wrong magnetic order, or give one to a crystal that really has none."], "caution": "Some of these results are doubtful; see the notes after them.", "structure": {"cell": {"a": 3.937, "b": 10.351, "c": 10.255}, "sites": [["Co", "4c", 0, 0.1862, 0.25], ["Sn", "8f", 0, 0.1363, 0.5668], ["O", "4c", 0, 0.777, 0.25], ["O", "8f", 0, 0.0515, 0.1137], ["O", "8f", 0, 0.3059, 0.0628]], "relaxed_in": "r²SCAN+U (U = 2.3 eV on Co)", "starting_structure": "a calculated one from the Open Quantum Materials Database"}, "values": {"sites": {"Co": {"Vzz_1e21_V_per_m2": 7.15, "asymmetry": 0.44, "Vzz_axis": "along a", "isotope": "59Co", "quadrupole_coupling_size_MHz": 72.6, "highest_NQR_line_MHz": 15.3}, "Sn": {"Vzz_1e21_V_per_m2": -4.94, "asymmetry": 0.3}, "O1": {"Vzz_1e21_V_per_m2": 5.88, "asymmetry": 0.17, "isotope": "17O", "quadrupole_coupling_size_MHz": 3.64, "highest_NQR_line_MHz": 1.09}, "O2": {"Vzz_1e21_V_per_m2": -7.52, "asymmetry": 0.77, "isotope": "17O", "quadrupole_coupling_size_MHz": 4.66, "highest_NQR_line_MHz": 1.28}, "O3": {"Vzz_1e21_V_per_m2": -5.74, "asymmetry": 0.97, "isotope": "17O", "quadrupole_coupling_size_MHz": 3.55, "highest_NQR_line_MHz": 0.945}}}, "ground_state": {"method": "r²SCAN+U", "program": "dft", "energy_above_hull_meV_per_atom": 49, "magnetic_order": "antiferromagnetic"}, "notes_on_the_results": {"notes": ["By Löwdin's projections, Co's d orbitals hold 7.23 electrons, and dxy + dx²−y² − (dxz + dyz)/2 − dz² is +0.13, with z along the axis of Vzz. These counts move charge from anions to cations, so they compare only between sites with like neighbours, and to about 0.03 electron. A positive imbalance makes Vzz more positive, but uneven p orbitals, which aren't counted, often outweigh it.", "Where the asymmetry is near 1, Vzz's sign and axis say little.", "The remaining notes are on the crystal's structure and ground state.", "The electrons with a U may settle in several states, and this is the lowest that a search found in this cell."]}, "run_times": {"this_property": ["r²SCAN+U single point with electric field gradients (32 atoms, 96 k-points, spin-polarised): 69 s on 16 vCPUs (AMD EPYC).", "r²SCAN+U single point (32 atoms, 96 k-points, spin-polarised): 90 s on 16 vCPUs (AMD EPYC).", "Together these used 42 vCPU-minutes."]}}